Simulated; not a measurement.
{"formula": "Sc3Ru2Cu", "space_group": "P4/mmm", "property": "relaxed structure and formation energy", "method": {"name": "r²SCAN", "program": "dft", "known_error": "On alloys and other crystals with few anions or none in our tests, it missed measured formation enthalpies by 0.05 eV per atom and volumes by 1.5% on average. Its competing phases and elements may have used any of our builds. Put on one zero, their energies agreed within 0.13 meV per atom in nine of ten, but about one magnetic run in fifty ended in another state."}, "notes": ["A learned potential took the relaxation's first steps, and DFT finished it. No distortion of lower symmetry was looked for, except any that an order of spins or orbitals brings, so the crystal may be unstable against one.", "The hull is built from a list of measured and predicted phases of these elements, in the same method. Most of those were relaxed by a learned potential and then loosely by DFT, which in a few left the potential's cell as it was.", "In our tests the cohesive energies of 22 transition metals missed by 0.4 eV per atom on average, and a compound carries its elements' errors in proportion.", "The states at the Fermi level are averaged over about 0.1 eV.", "A label such as Sc1 counts that element's sites, in the structure's order.", "The formation energy is relative to hcp Sc (ferromagnetic in r²SCAN, unlike the real metal; the moments lower that metal by about 40 meV per Sc atom), hcp Ru and fcc Cu."], "values": {"formation_energy_eV_per_atom": -0.532, "energy_above_hull_meV_per_atom": 2, "cohesive_energy_eV_per_atom": 5.29, "band_gap_eV": 0.0, "states_at_fermi_level_per_eV_per_atom": 0.53, "unenhanced_sommerfeld_coefficient_mJ_per_K2_per_mol_of_atoms": 1.24, "density_g_per_cm3": 6.7, "volume_Å3_per_atom": 16.55, "magnetic_order": "none", "dimensions_of_bonding": 3, "is_polar": false, "nearest_neighbours_Å": {"Sc–Ru": 2.71, "Sc–Cu": 2.82}, "neighbours": {"Sc1": "8 Ru at 2.81 Å and 6 Sc (2 at 3.08 and 4 at 3.24 Å)", "Sc2": "4 Ru at 2.71 Å, 4 Cu at 2.82 Å and 6 Sc (1 at 3.08, 4 at 3.24 and 1 at 3.30 Å)", "Ru": "8 Sc (4 at 2.71 and 4 at 2.81 Å), 1 Cu at 3.10 Å and 5 Ru (4 at 3.24 and 1 at 3.26 Å)", "Cu": "8 Sc at 2.82 Å, 2 Ru at 3.10 Å and 4 Cu at 3.24 Å"}, "lowest_mixture_of_other_formulas": [{"formula": "Sc4Ru3Cu", "space_group": "P4/mmm", "share_of_atoms": 0.667, "formation_energy_eV_per_atom": -0.557, "structure_is_from": "Alexandria"}, {"formula": "Sc2RuCu", "space_group": "P4/mmm", "share_of_atoms": 0.333, "formation_energy_eV_per_atom": -0.488, "structure_is_from": "OQMD"}], "energy_above_that_mixture_meV_per_atom": 2}, "structure": {"cell": {"a": 3.239, "c": 9.46}, "sites": [["Sc", "1a", 0, 0, 0], ["Sc", "2g", 0, 0, 0.3254], ["Ru", "2h", 0.5, 0.5, 0.1721], ["Cu", "1d", 0.5, 0.5, 0.5]], "relaxed_in": "r²SCAN", "before_relaxation": {"source": "a calculated one from the Open Quantum Materials Database", "space_group": "P4/mmm", "cell": {"a": 3.237, "c": 9.614}, "sites": [["Sc", "1a", 0, 0, 0], ["Sc", "2g", 0, 0, 0.3238], ["Ru", "2h", 0.5, 0.5, 0.1708], ["Cu", "1d", 0.5, 0.5, 0.5]]}}, "notes_on_the_results": {"notes": ["Another structure of this formula, one built by analogy with a form of Ru₂CuAl₃, in space group Cmmm, lies 1 meV per atom above the crystal, which counts as a tie, and has nearly the same volume.", "The relaxed crystal is itself among the listed phases, one from OQMD.", "No lower state came from starting with parallel or opposed spins."]}, "run_times": {"relaxation_and_ground_state": ["The learned potential PET-MAD, first guess at the structure, which DFT may not use (6 atoms): 15 s on 4 vCPUs (Intel Xeon).", "r²SCAN single point, 14 runs: from 7 s (6 atoms, 384 k-points, light settings) to 28 s (12 atoms, 200 k-points, spin-polarised, light settings) on 4 vCPUs (AMD EPYC), summing to 3.3 min.", "r²SCAN relaxation (6 atoms, 384 k-points, 5 steps): 14 s on 4 vCPUs (AMD EPYC).", "r²SCAN single point with band energies (6 atoms, 432 k-points, bands at 205 k-points): 18 s on 4 vCPUs (AMD EPYC).", "Together these used 16 vCPU-minutes."]}}